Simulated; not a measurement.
{"material": "monolayer SnSe₂ on Ag(100)", "family": "contacts to monolayer semiconductors", "design": {"channel": "SnSe2", "contact": "Ag", "face": "(100)"}, "system": "monolayer SnSe₂ on Ag(100)", "channel": "SnSe₂", "contact": "Ag", "contact_structure": "fcc", "contact_face": "(100)", "method": "One unstrained sheet on a slab of the contact, relaxed in r²SCAN+rVV10 by our DFT code, with 0.1 eV of Gaussian smearing, from a structure that the learned potential PET-MAD had chosen and relaxed. The free sheet's HSE06 band edges, with spin–orbit shifts from r²SCAN in VASP, are placed by the electrostatic potential at the sheet's innermost atoms. The values are the cells' weighted mean.", "check_against_measurements": {"summary": "Against published spectra of 18 monolayers on clean conductors (such as those of Bruix et al.), hole barriers were 0.20 eV off (root mean square, and 0.64 at worst), and the change from one channel to another 0.13 eV off, while three monolayer transistors' electron barriers (Xing et al. and Liu et al.) were 0.16 to 0.63 eV under the calculated ones. The change from one contact to another is much less sure: in those spectra it was 0.23 eV off, no better than predicting no change (0.20), and in devices, mostly of thicker flakes that were calculated as one sheet, it was 0.34 eV off against 0.42, a gain that rests on one laboratory's series, with only 5 of 14 large calculated changes measured at half their size or more. One more measured contact gave no result, as its relaxation didn't settle. A later comparison, with one spectrum each of MoSSe, WSSe, PtTe₂, phosphorene, arsenene and PbI₂ (such as that of Sakano et al.), was worse: their hole barriers were 0.38 eV off (0.73 for phosphorene), and a change of channel 0.41 eV, against 0.73 for predicting none. Beyond those, only the dichalcogenides of Mo and W, PtSe₂, InSe and GaSe were compared. The other properties, the metallic compounds and most of the other contacts weren't.", "properties": {"electron barrier": {"bar": "missed, with an error of 0.23 eV in a change of contact in spectra, against 0.20 for predicting no change, though it met the bar in devices and, over all the spectra, for a change of channel", "least_change_taken_as_resolved": "0.45 eV"}, "hole barrier": {"bar": "missed, with an error of 0.23 eV in a change of contact in spectra, against 0.20 for predicting no change, though it met the bar in devices and, over all the spectra, for a change of channel", "least_change_taken_as_resolved": "0.45 eV"}}, "failed": {"a barrier's change between two contacts, against spectra": "an error in a change of 0.23 eV, against a bar of 0.40 and 0.20 for predicting no change, though it beat that against devices"}}, "limits": "This is an ideal, clean and static contact to an undoped sheet, unlike a metal that is evaporated straight onto one. The free sheet's edges are moved rigidly, which leaves out the contact's screening of the gap and the mixing of their states. Barriers read from transistors can be far lower. Only pure Fe, Co and Ni have spin, and no charge density wave is looked for, though a contact's free top layer can relax into one. The sheet can shift one thin slab's work function by up to about 0.3 eV.", "caution": "Some of these results are doubtful; see the notes after them.", "definitions": "The electron barrier is the sheet's conduction edge less the Fermi level, and the hole barrier the Fermi level less its valence edge. The spacing is between the two facing planes of atoms. The work of separation parts the two without letting either relax.", "free_sheet": {"structure": "1T", "lattice_A": [3.816, 3.816], "ionisation_energy_eV": 6.482, "electron_affinity_eV": 5.047}, "values": {"electron_barrier_eV": 0.017, "hole_barrier_eV": 1.418, "work_function_of_slab_underside_eV": 4.282, "vacuum_level_change_on_adding_sheet_eV": 0.757, "rigid_work_of_separation_J_per_m2": 1.153, "spacing_between_outer_planes_A": 2.304}, "cells": [{"contact_thickness": "5 planes", "contact_strains": [0.0255, -0.0132], "area_A2": 126.12, "weight": 0.5, "values": {"electron_barrier_eV": 0.015, "hole_barrier_eV": 1.42, "work_function_of_slab_underside_eV": 4.287, "vacuum_level_change_on_adding_sheet_eV": 0.75, "rigid_work_of_separation_J_per_m2": 1.144, "spacing_between_outer_planes_A": 2.304}, "largest_force_eV_per_A": 0.025, "structure_from_learned_potential": {"cell_A": [[0.0, 6.61, 0.0], [-19.081, 0.0, 0.0], [0.0, 0.0, 27.89]], "symbols": ["Sn", "Se", "Se", "Sn", "Se", "Se", "Sn", "Se", "Se", "Sn", "Se", "Se", "Sn", "Se", "Se", "Sn", "Se", "Se", "Sn", "Se", "Se", "Sn", "Se", "Se", "Sn", "Se", "Se", "Sn", "Se", "Se", "Ag", "Ag", "Ag", "Ag", "Ag", "Ag", "Ag", "Ag", "Ag", "Ag", "Ag", "Ag", "Ag", "Ag", "Ag", "Ag", "Ag", "Ag", "Ag", "Ag", "Ag", "Ag", "Ag", "Ag", "Ag", "Ag", "Ag", "Ag", "Ag", "Ag", "Ag", "Ag", "Ag", "Ag", "Ag", "Ag", "Ag", "Ag", "Ag", "Ag", "Ag", "Ag", "Ag", "Ag", "Ag", "Ag", "Ag", "Ag", "Ag", "Ag", "Ag", "Ag", "Ag", "Ag", "Ag", "Ag", "Ag", "Ag", "Ag", "Ag", "Ag", "Ag", "Ag", "Ag", "Ag", "Ag", "Ag", "Ag", "Ag", "Ag", "Ag", "Ag", "Ag", "Ag", "Ag"], "positions_A": [[-32.641, 5.48, 19.284], [-32.614, 7.666, 20.836], [-30.822, 6.545, 17.512], [-34.536, 8.768, 19.349], [-34.549, 10.985, 20.87], [-32.72, 9.87, 17.61], [-28.824, 5.397, 19.228], [-28.888, 7.621, 20.79], [-26.909, 6.518, 17.377], [-30.729, 8.741, 19.185], [-30.762, 10.915, 20.785], [-28.892, 9.797, 17.31], [-25.085, 5.389, 19.125], [-25.016, 7.568, 20.731], [-23.04, 6.494, 17.485], [-26.971, 8.717, 19.246], [-26.889, 10.938, 20.795], [-24.986, 9.796, 17.462], [-21.217, 5.443, 19.338], [-21.239, 7.66, 20.852], [-19.295, 6.551, 17.707], [-23.128, 8.69, 19.203], [-23.178, 10.912, 20.742], [-21.157, 9.853, 17.608], [-17.378, 5.45, 19.324], [-17.394, 7.663, 20.874], [-15.545, 6.562, 17.608], [-19.311, 8.772, 19.335], [-19.303, 10.968, 20.89], [-17.405, 9.85, 17.669], [-2.531, 5.285, 15.215], [-1.249, 2.635, 15.152], [0.008, 0.001, 15.126], [-5.048, 3.985, 15.126], [-3.796, 1.345, 15.177], [-8.915, 5.251, 15.208], [-7.631, 2.628, 15.236], [-6.314, 0.005, 15.169], [-11.49, 3.987, 15.238], [-10.183, 1.291, 15.246], [-15.266, 5.267, 15.194], [-14.017, 2.633, 15.117], [-12.768, 0.012, 15.123], [-17.814, 3.979, 15.151], [-16.546, 1.322, 15.229], [-1.908, 0.661, 13.147], [-0.636, 4.627, 13.147], [-18.445, 1.983, 13.147], [-4.452, 5.949, 13.147], [-3.18, 3.305, 13.147], [-8.268, 0.661, 13.147], [-6.996, 4.627, 13.147], [-5.724, 1.983, 13.147], [-10.812, 5.949, 13.147], [-9.54, 3.305, 13.147], [-14.629, 0.661, 13.147], [-13.357, 4.627, 13.147], [-12.085, 1.983, 13.147], [-17.173, 5.949, 13.147], [-15.901, 3.305, 13.147], [-1.272, 2.644, 11.08], [0.0, 0.0, 11.08], [-17.809, 3.966, 11.08], [-3.816, 1.322, 11.08], [-2.544, 5.288, 11.08], [-7.632, 2.644, 11.08], [-6.36, 0.0, 11.08], [-5.088, 3.966, 11.08], [-10.176, 1.322, 11.08], [-8.904, 5.288, 11.08], [-13.993, 2.644, 11.08], [-12.721, 0.0, 11.08], [-11.449, 3.966, 11.08], [-16.537, 1.322, 11.08], [-15.265, 5.288, 11.08], [-0.636, 4.627, 9.012], [-18.445, 1.983, 9.012], [-17.173, 5.949, 9.012], [-3.18, 3.305, 9.012], [-1.908, 0.661, 9.012], [-6.996, 4.627, 9.012], [-5.724, 1.983, 9.012], [-4.452, 5.949, 9.012], [-9.54, 3.305, 9.012], [-8.268, 0.661, 9.012], [-13.357, 4.627, 9.012], [-12.085, 1.983, 9.012], [-10.812, 5.949, 9.012], [-15.901, 3.305, 9.012], [-14.629, 0.661, 9.012], [0.0, 0.0, 7.0], [-17.809, 3.966, 7.0], [-16.537, 1.322, 7.0], [-2.544, 5.288, 7.0], [-1.272, 2.644, 7.0], [-6.36, 0.0, 7.0], [-5.088, 3.966, 7.0], [-3.816, 1.322, 7.0], [-8.904, 5.288, 7.0], [-7.632, 2.644, 7.0], [-12.721, 0.0, 7.0], [-11.449, 3.966, 7.0], [-10.176, 1.322, 7.0], [-15.265, 5.288, 7.0], [-13.993, 2.644, 7.0]]}, "structure_after_dft": {"cell_A": [[0.0, 6.61, 0.0], [-19.081, 0.0, 0.0], [0.0, 0.0, 27.89]], "symbols": ["Sn", "Se", "Se", "Sn", "Se", "Se", "Sn", "Se", "Se", "Sn", "Se", "Se", "Sn", "Se", "Se", "Sn", "Se", "Se", "Sn", "Se", "Se", "Sn", "Se", "Se", "Sn", "Se", "Se", "Sn", "Se", "Se", "Ag", "Ag", "Ag", "Ag", "Ag", "Ag", "Ag", "Ag", "Ag", "Ag", "Ag", "Ag", "Ag", "Ag", "Ag", "Ag", "Ag", "Ag", "Ag", "Ag", "Ag", "Ag", "Ag", "Ag", "Ag", "Ag", "Ag", "Ag", "Ag", "Ag", "Ag", "Ag", "Ag", "Ag", "Ag", "Ag", "Ag", "Ag", "Ag", "Ag", "Ag", "Ag", "Ag", "Ag", "Ag", "Ag", "Ag", "Ag", "Ag", "Ag", "Ag", "Ag", "Ag", "Ag", "Ag", "Ag", "Ag", "Ag", "Ag", "Ag", "Ag", "Ag", "Ag", "Ag", "Ag", "Ag", "Ag", "Ag", "Ag", "Ag", "Ag", "Ag", "Ag", "Ag", "Ag"], "positions_A": [[-32.641, 5.491, 19.18], [-32.593, 7.682, 20.729], [-30.803, 6.526, 17.419], [-34.539, 8.784, 19.256], [-34.547, 11.009, 20.771], [-32.732, 9.881, 17.522], [-28.816, 5.38, 19.13], [-28.88, 7.596, 20.676], [-26.91, 6.531, 17.309], [-30.726, 8.742, 19.059], [-30.755, 10.908, 20.675], [-28.847, 9.811, 17.196], [-25.075, 5.384, 19.043], [-25.028, 7.562, 20.656], [-23.046, 6.486, 17.406], [-26.959, 8.703, 19.156], [-26.887, 10.911, 20.708], [-24.99, 9.789, 17.407], [-21.224, 5.442, 19.264], [-21.235, 7.667, 20.788], [-19.314, 6.554, 17.639], [-23.124, 8.688, 19.129], [-23.186, 10.912, 20.676], [-21.168, 9.852, 17.538], [-17.386, 5.462, 19.216], [-17.394, 7.668, 20.781], [-15.552, 6.571, 17.512], [-19.32, 8.776, 19.252], [-19.292, 10.976, 20.808], [-17.424, 9.846, 17.596], [-2.52, 5.285, 15.202], [-1.241, 2.63, 15.125], [0.008, -0.001, 15.084], [-5.053, 4.0, 15.098], [-3.793, 1.367, 15.15], [-8.922, 5.252, 15.166], [-7.633, 2.617, 15.191], [-6.306, 0.009, 15.14], [-11.506, 3.986, 15.221], [-10.194, 1.282, 15.222], [-15.272, 5.248, 15.171], [-14.023, 2.62, 15.07], [-12.778, 0.004, 15.078], [-17.817, 3.981, 15.117], [-16.552, 1.322, 15.216], [-1.908, 0.661, 13.142], [-0.636, 4.627, 13.142], [-18.445, 1.983, 13.142], [-4.452, 5.949, 13.142], [-3.18, 3.305, 13.142], [-8.268, 0.661, 13.142], [-6.996, 4.627, 13.142], [-5.724, 1.983, 13.142], [-10.812, 5.949, 13.142], [-9.54, 3.305, 13.142], [-14.629, 0.661, 13.142], [-13.357, 4.627, 13.142], [-12.085, 1.983, 13.142], [-17.173, 5.949, 13.142], [-15.901, 3.305, 13.142], [-1.272, 2.644, 11.108], [0.0, 0.0, 11.108], [-17.809, 3.966, 11.108], [-3.816, 1.322, 11.108], [-2.544, 5.288, 11.108], [-7.632, 2.644, 11.108], [-6.36, 0.0, 11.108], [-5.088, 3.966, 11.108], [-10.176, 1.322, 11.108], [-8.904, 5.288, 11.108], [-13.993, 2.644, 11.108], [-12.721, 0.0, 11.108], [-11.449, 3.966, 11.108], [-16.537, 1.322, 11.108], [-15.265, 5.288, 11.108], [-0.636, 4.627, 9.085], [-18.445, 1.983, 9.085], [-17.173, 5.949, 9.085], [-3.18, 3.305, 9.085], [-1.908, 0.661, 9.085], [-6.996, 4.627, 9.085], [-5.724, 1.983, 9.085], [-4.452, 5.949, 9.085], [-9.54, 3.305, 9.085], [-8.268, 0.661, 9.085], [-13.357, 4.627, 9.085], [-12.085, 1.983, 9.085], [-10.812, 5.949, 9.085], [-15.901, 3.305, 9.085], [-14.629, 0.661, 9.085], [0.0, 0.0, 7.096], [-17.809, 3.966, 7.096], [-16.537, 1.322, 7.096], [-2.544, 5.288, 7.096], [-1.272, 2.644, 7.096], [-6.36, 0.0, 7.096], [-5.088, 3.966, 7.096], [-3.816, 1.322, 7.096], [-8.904, 5.288, 7.096], [-7.632, 2.644, 7.096], [-12.721, 0.0, 7.096], [-11.449, 3.966, 7.096], [-10.176, 1.322, 7.096], [-15.265, 5.288, 7.096], [-13.993, 2.644, 7.096]]}}, {"contact_thickness": "6 planes", "contact_strains": [0.0255, -0.0132], "area_A2": 126.12, "weight": 0.5, "values": {"electron_barrier_eV": 0.019, "hole_barrier_eV": 1.416, "work_function_of_slab_underside_eV": 4.278, "vacuum_level_change_on_adding_sheet_eV": 0.765, "rigid_work_of_separation_J_per_m2": 1.163, "spacing_between_outer_planes_A": 2.304}, "largest_force_eV_per_A": 0.027, "structure_from_learned_potential": {"cell_A": [[0.0, 6.61, 0.0], [-19.081, 0.0, 0.0], [0.0, 0.0, 29.961]], "symbols": ["Sn", "Se", "Se", "Sn", "Se", "Se", "Sn", "Se", "Se", "Sn", "Se", "Se", "Sn", "Se", "Se", "Sn", "Se", "Se", "Sn", "Se", "Se", "Sn", "Se", "Se", "Sn", "Se", "Se", "Sn", "Se", "Se", "Ag", "Ag", "Ag", "Ag", "Ag", "Ag", "Ag", "Ag", "Ag", "Ag", "Ag", "Ag", "Ag", "Ag", "Ag", "Ag", "Ag", "Ag", "Ag", "Ag", "Ag", "Ag", "Ag", "Ag", "Ag", "Ag", "Ag", "Ag", "Ag", "Ag", "Ag", "Ag", "Ag", "Ag", "Ag", "Ag", "Ag", "Ag", "Ag", "Ag", "Ag", "Ag", "Ag", "Ag", "Ag", "Ag", "Ag", "Ag", "Ag", "Ag", "Ag", "Ag", "Ag", "Ag", "Ag", "Ag", "Ag", "Ag", "Ag", "Ag", "Ag", "Ag", "Ag", "Ag", "Ag", "Ag", "Ag", "Ag", "Ag", "Ag", "Ag", "Ag", "Ag", "Ag", "Ag", "Ag", "Ag", "Ag", "Ag", "Ag", "Ag", "Ag", "Ag", "Ag", "Ag", "Ag", "Ag", "Ag", "Ag", "Ag"], "positions_A": [[-32.633, 5.483, 21.352], [-32.608, 7.668, 22.907], [-30.811, 6.55, 19.582], [-34.528, 8.77, 21.414], [-34.54, 10.986, 22.939], [-32.709, 9.872, 19.679], [-28.817, 5.4, 21.296], [-28.876, 7.623, 22.857], [-26.902, 6.522, 19.454], [-30.723, 8.744, 21.259], [-30.753, 10.92, 22.855], [-28.882, 9.803, 19.387], [-25.074, 5.396, 21.201], [-25.011, 7.577, 22.805], [-23.033, 6.501, 19.559], [-26.962, 8.722, 21.313], [-26.884, 10.94, 22.863], [-24.977, 9.803, 19.538], [-21.207, 5.448, 21.406], [-21.229, 7.663, 22.924], [-19.285, 6.555, 19.779], [-23.119, 8.697, 21.278], [-23.166, 10.921, 22.816], [-21.149, 9.856, 19.68], [-17.369, 5.452, 21.396], [-17.384, 7.666, 22.943], [-15.537, 6.562, 19.676], [-19.302, 8.776, 21.406], [-19.295, 10.972, 22.961], [-17.398, 9.853, 19.739], [-2.531, 5.283, 17.286], [-1.251, 2.634, 17.221], [0.007, 0.001, 17.194], [-5.049, 3.985, 17.194], [-3.799, 1.345, 17.245], [-8.916, 5.256, 17.278], [-7.63, 2.632, 17.306], [-6.315, 0.005, 17.239], [-11.489, 3.988, 17.308], [-10.182, 1.294, 17.318], [-15.266, 5.268, 17.262], [-14.016, 2.632, 17.186], [-12.767, 0.012, 17.193], [-17.816, 3.98, 17.22], [-16.547, 1.324, 17.299], [-1.908, 0.661, 15.215], [-0.636, 4.627, 15.215], [-18.445, 1.983, 15.215], [-4.452, 5.949, 15.215], [-3.18, 3.305, 15.215], [-8.268, 0.661, 15.215], [-6.996, 4.627, 15.215], [-5.724, 1.983, 15.215], [-10.812, 5.949, 15.215], [-9.54, 3.305, 15.215], [-14.629, 0.661, 15.215], [-13.357, 4.627, 15.215], [-12.085, 1.983, 15.215], [-17.173, 5.949, 15.215], [-15.901, 3.305, 15.215], [-1.272, 2.644, 13.148], [0.0, 0.0, 13.148], [-17.809, 3.966, 13.148], [-3.816, 1.322, 13.148], [-2.544, 5.288, 13.148], [-7.632, 2.644, 13.148], [-6.36, 0.0, 13.148], [-5.088, 3.966, 13.148], [-10.176, 1.322, 13.148], [-8.904, 5.288, 13.148], [-13.993, 2.644, 13.148], [-12.721, 0.0, 13.148], [-11.449, 3.966, 13.148], [-16.537, 1.322, 13.148], [-15.265, 5.288, 13.148], [-0.636, 4.627, 11.086], [-18.445, 1.983, 11.086], [-17.173, 5.949, 11.086], [-3.18, 3.305, 11.086], [-1.908, 0.661, 11.086], [-6.996, 4.627, 11.086], [-5.724, 1.983, 11.086], [-4.452, 5.949, 11.086], [-9.54, 3.305, 11.086], [-8.268, 0.661, 11.086], [-13.357, 4.627, 11.086], [-12.085, 1.983, 11.086], [-10.812, 5.949, 11.086], [-15.901, 3.305, 11.086], [-14.629, 0.661, 11.086], [0.0, 0.0, 9.014], [-17.809, 3.966, 9.014], [-16.537, 1.322, 9.014], [-2.544, 5.288, 9.014], [-1.272, 2.644, 9.014], [-6.36, 0.0, 9.014], [-5.088, 3.966, 9.014], [-3.816, 1.322, 9.014], [-8.904, 5.288, 9.014], [-7.632, 2.644, 9.014], [-12.721, 0.0, 9.014], [-11.449, 3.966, 9.014], [-10.176, 1.322, 9.014], [-15.265, 5.288, 9.014], [-13.993, 2.644, 9.014], [-18.445, 1.983, 7.0], [-17.173, 5.949, 7.0], [-15.901, 3.305, 7.0], [-1.908, 0.661, 7.0], [-0.636, 4.627, 7.0], [-5.724, 1.983, 7.0], [-4.452, 5.949, 7.0], [-3.18, 3.305, 7.0], [-8.268, 0.661, 7.0], [-6.996, 4.627, 7.0], [-12.085, 1.983, 7.0], [-10.812, 5.949, 7.0], [-9.54, 3.305, 7.0], [-14.629, 0.661, 7.0], [-13.357, 4.627, 7.0]]}, "structure_after_dft": {"cell_A": [[0.0, 6.61, 0.0], [-19.081, 0.0, 0.0], [0.0, 0.0, 29.961]], "symbols": ["Sn", "Se", "Se", "Sn", "Se", "Se", "Sn", "Se", "Se", "Sn", "Se", "Se", "Sn", "Se", "Se", "Sn", "Se", "Se", "Sn", "Se", "Se", "Sn", "Se", "Se", "Sn", "Se", "Se", "Sn", "Se", "Se", "Ag", "Ag", "Ag", "Ag", "Ag", "Ag", "Ag", "Ag", "Ag", "Ag", "Ag", "Ag", "Ag", "Ag", "Ag", "Ag", "Ag", "Ag", "Ag", "Ag", "Ag", "Ag", "Ag", "Ag", "Ag", "Ag", "Ag", "Ag", "Ag", "Ag", "Ag", "Ag", "Ag", "Ag", "Ag", "Ag", "Ag", "Ag", "Ag", "Ag", "Ag", "Ag", "Ag", "Ag", "Ag", "Ag", "Ag", "Ag", "Ag", "Ag", "Ag", "Ag", "Ag", "Ag", "Ag", "Ag", "Ag", "Ag", "Ag", "Ag", "Ag", "Ag", "Ag", "Ag", "Ag", "Ag", "Ag", "Ag", "Ag", "Ag", "Ag", "Ag", "Ag", "Ag", "Ag", "Ag", "Ag", "Ag", "Ag", "Ag", "Ag", "Ag", "Ag", "Ag", "Ag", "Ag", "Ag", "Ag", "Ag", "Ag"], "positions_A": [[-32.631, 5.488, 21.24], [-32.587, 7.679, 22.796], [-30.777, 6.527, 19.476], [-34.532, 8.784, 21.314], [-34.535, 11.005, 22.834], [-32.712, 9.878, 19.578], [-28.808, 5.394, 21.183], [-28.865, 7.608, 22.737], [-26.906, 6.529, 19.371], [-30.722, 8.744, 21.127], [-30.734, 10.917, 22.739], [-28.835, 9.814, 19.266], [-25.062, 5.393, 21.1], [-25.022, 7.574, 22.714], [-23.038, 6.491, 19.461], [-26.95, 8.718, 21.208], [-26.887, 10.927, 22.764], [-24.983, 9.787, 19.458], [-21.21, 5.45, 21.319], [-21.229, 7.672, 22.848], [-19.302, 6.566, 19.695], [-23.113, 8.694, 21.186], [-23.175, 10.918, 22.734], [-21.162, 9.861, 19.596], [-17.374, 5.467, 21.275], [-17.382, 7.669, 22.846], [-15.526, 6.577, 19.569], [-19.308, 8.783, 21.312], [-19.283, 10.981, 22.871], [-17.404, 9.854, 19.652], [-2.515, 5.285, 17.261], [-1.236, 2.622, 17.184], [0.008, -0.004, 17.137], [-5.048, 4.004, 17.153], [-3.793, 1.376, 17.209], [-8.921, 5.257, 17.223], [-7.632, 2.616, 17.253], [-6.302, 0.001, 17.197], [-11.501, 3.99, 17.282], [-10.192, 1.289, 17.28], [-15.274, 5.246, 17.23], [-14.021, 2.623, 17.125], [-12.78, 0.006, 17.14], [-17.824, 3.987, 17.174], [-16.556, 1.327, 17.278], [-1.908, 0.661, 15.194], [-0.636, 4.627, 15.194], [-18.445, 1.983, 15.194], [-4.452, 5.949, 15.194], [-3.18, 3.305, 15.194], [-8.268, 0.661, 15.194], [-6.996, 4.627, 15.194], [-5.724, 1.983, 15.194], [-10.812, 5.949, 15.194], [-9.54, 3.305, 15.194], [-14.629, 0.661, 15.194], [-13.357, 4.627, 15.194], [-12.085, 1.983, 15.194], [-17.173, 5.949, 15.194], [-15.901, 3.305, 15.194], [-1.272, 2.644, 13.16], [0.0, 0.0, 13.16], [-17.809, 3.966, 13.16], [-3.816, 1.322, 13.16], [-2.544, 5.288, 13.16], [-7.632, 2.644, 13.16], [-6.36, 0.0, 13.16], [-5.088, 3.966, 13.16], [-10.176, 1.322, 13.16], [-8.904, 5.288, 13.16], [-13.993, 2.644, 13.16], [-12.721, 0.0, 13.16], [-11.449, 3.966, 13.16], [-16.537, 1.322, 13.16], [-15.265, 5.288, 13.16], [-0.636, 4.627, 11.134], [-18.445, 1.983, 11.134], [-17.173, 5.949, 11.134], [-3.18, 3.305, 11.134], [-1.908, 0.661, 11.134], [-6.996, 4.627, 11.134], [-5.724, 1.983, 11.134], [-4.452, 5.949, 11.134], [-9.54, 3.305, 11.134], [-8.268, 0.661, 11.134], [-13.357, 4.627, 11.134], [-12.085, 1.983, 11.134], [-10.812, 5.949, 11.134], [-15.901, 3.305, 11.134], [-14.629, 0.661, 11.134], [0.0, 0.0, 9.1], [-17.809, 3.966, 9.1], [-16.537, 1.322, 9.1], [-2.544, 5.288, 9.1], [-1.272, 2.644, 9.1], [-6.36, 0.0, 9.1], [-5.088, 3.966, 9.1], [-3.816, 1.322, 9.1], [-8.904, 5.288, 9.1], [-7.632, 2.644, 9.1], [-12.721, 0.0, 9.1], [-11.449, 3.966, 9.1], [-10.176, 1.322, 9.1], [-15.265, 5.288, 9.1], [-13.993, 2.644, 9.1], [-18.445, 1.983, 7.109], [-17.173, 5.949, 7.109], [-15.901, 3.305, 7.109], [-1.908, 0.661, 7.109], [-0.636, 4.627, 7.109], [-5.724, 1.983, 7.109], [-4.452, 5.949, 7.109], [-3.18, 3.305, 7.109], [-8.268, 0.661, 7.109], [-6.996, 4.627, 7.109], [-12.085, 1.983, 7.109], [-10.812, 5.949, 7.109], [-9.54, 3.305, 7.109], [-14.629, 0.661, 7.109], [-13.357, 4.627, 7.109]]}}], "notes_on_the_results": {"notes": ["in the slab's own method the sheet's conduction edge lies at −0.17 eV from the Fermi level, so with 0.1 eV of smearing electrons enter that band and hold the Fermi level there; the electron barrier uses HSE06's edge with its spin–orbit shift, which lies at +0.19 eV from that one", "the sheet is chemically bound, by over 1 J/m², so mixed states may lie in its gap, and the barriers only say where the free sheet's edges would lie"]}, "run_times": ["starting structure from the learned potential PET-MAD, 2 runs (105 to 120 atoms): 64 to 69 s each on 16 vCPUs (AMD EPYC).", "r²SCAN+rVV10 relaxation in our DFT code, 2 runs (105 to 120 atoms): 515 to 756 s each on 60 vCPUs (AMD EPYC, Intel Xeon).", "r²SCAN+rVV10 single point in our DFT code, 2 runs (105 to 120 atoms): 188 to 235 s each on 60 vCPUs (Intel Xeon).", "r²SCAN+rVV10 single points on the whole and its two parts in our DFT code, 2 runs (105 to 120 atoms): 260 to 330 s each on 60 vCPUs (Intel Xeon)."]}